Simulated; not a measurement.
{"formula": "Sr4CoSbO8", "space_group": "Cmmm", "property": "lattice thermal conductivity", "of": {"temperature_K": 600}, "method": {"name": "the phonons' Boltzmann equation with three-phonon, four-phonon and isotope scattering but none by spins, and wave-like tunnelling between branches, on forces from r²SCAN+U", "program": "The DFT code, phono3py 4.13 and FourPhonon 1.3, with our own scripts for the force constants", "known_error": "In our tests near 300 K, some in PBEsol, crystals that were too anharmonic for this method or had imaginary modes came out at 0.3 to 4 times the measured value."}, "notes": ["The crystal is taken as perfectly ordered, and any mixing of its elements on one kind of site, as in a solid solution, would usually lower the conductivity, and greatly if their masses differ widely.", "An element's sites are numbered in the order in which the structure lists them.", "Wavevectors q are in the reciprocal axes of the conventional cell. After ≡ comes the shortest equivalent one.", "The values leave out spin–orbit coupling.", "The remaining notes are on the crystal's structure and ground state.", "In our tests on oxides, the gap in r²SCAN with a U missed measured ones by 0.5 eV on average, and was about as often too wide as too narrow.", "r²SCAN+U can choose the wrong magnetic order, or give one to a crystal that really has none."], "caution": "Some of these results are doubtful; see the notes after them.", "structure": {"cell": {"a": 5.641, "b": 12.405, "c": 5.635}, "sites": [["Sr", "4i", 0, 0.3553, 0], ["Sr", "4j", 0, 0.142, 0.5], ["Co", "2a", 0, 0, 0], ["Sb", "2c", 0.5, 0, 0.5], ["O", "4i", 0, 0.1568, 0], ["O", "4j", 0, 0.3383, 0.5], ["O", "8o", 0.2547, 0, 0.2549]], "relaxed_in": "r²SCAN+U (U = 2.3 eV on Co)", "starting_structure": "a calculated one, made by putting other elements into a structure from the Materials Project or the Crystallography Open Database and relaxing it with the learned potential PET-OMat"}, "values": {"conductivity_W_per_m_K": null}, "ground_state": {"method": "r²SCAN+U", "program": "dft", "energy_above_hull_meV_per_atom": 0, "magnetic_order": "antiferromagnetic", "kind_of_order_is_decided_in_this_method": false}, "notes_on_the_results": {"notes": ["The conductivity isn't settled, since at 600 K the calculated widths of its phonons are on average 14.3% of their frequencies, and we trust this perturbation theory only up to 8%. Without four-phonon scattering, whose calculated rates are unsure once they are so high, the mean width would be 7.7%. The fitted force constants give no imaginary phonon.", "The solution itself came to 1.17 W/(m K), as a mean over directions. That and the figures below may be far off, and count as no values. In our tests, crystals that were too anharmonic mostly came out at 0.4 to 0.9 times their measured conductivities, but CuI at 4 times. The force constants were fitted to the forces in 50 randomly displaced supercells, with Born charges found by perturbation theory with PBEsol+U, on the crystal as relaxed in that, with a U of 3.32 eV on Co.", "By direction, the solution came to 1.20 W/(m K) along a, 1.06 along b and 1.25 along c.", "The forces are those of the antiferromagnetic state that was calculated, at 0 K. Its spins or orbitals then have less symmetry than the crystal, so the fit averages the force constants over their domains, and misses the harmonic forces by 0.8%. Heat that the spins carry is left out, and so is their scattering of phonons. That scattering would lower the lattice's part, above all where the spins are disordered. In our test at 300 K, MnF₂, MnO and MnTe, and NiO and Fe₂O₃ with a U, came out at 0.7 to 1.4 times their measured conductivities, but Cr₂O₃ at 3.4 times.", "The heat capacity is 2.79 MJ/(m³ K). In displacements as large as classical thermal motion's, the cubic forces are 21% of the harmonic ones. The strongest bonds set that figure, which says little of a loosely held atom. Over all the modes, most of which carry little heat, the phonons' widths are on average 14.3% of their frequencies, and would be 7.7% without four-phonon scattering. Four-phonon collisions make 35% of the scattering of those that carry the heat.", "Half of the heat is carried by phonons below 127 cm⁻¹, and nine tenths below 568, in a spectrum that reaches 762 and whose widest gap runs from 513 to 556. Half is carried by free paths of over 0.70 nm, in modes that hold 4.5% of the heat capacity. Half is carried by phonons that are faster than 2.7 km/s, and half by those that live longer than 0.34 ps. These medians follow whichever modes still carry the heat, so more scattering can raise them.", "By frequency, in steps of 100 cm⁻¹ from zero, the shares of the heat are 43, 25, 12, 8, 2, 3 and 5%, with 2% above 700. By branch, counted from the lowest at each wavevector, the first 6 carry 6, 18, 3, 11, 3 and 3%, and the other 36 together 56%.", "These are the 8 modes with the largest shares of the heat on this mesh of 486 wavevectors, each with its number of equivalent wavevectors, its frequency, speed and lifetime, and their joint share: branch 4 at q = (0, 0, 1/9), ×2, 38 cm⁻¹, 5.6 km/s, 4.1 ps, 3.2%; branch 2 at q = (0, 0, 1/9), ×2, 25 cm⁻¹, 3.6 km/s, 8.2 ps, 2.7%; branch 4 at q = (1/9, 0, 0), ×2, 38 cm⁻¹, 5.6 km/s, 3.3 ps, 2.6%; branch 2 at q = (1/9, 1/3, 1/9), ×8, 44 cm⁻¹, 3.2 km/s, 2.3 ps, 2.2%; branch 2 at q = (0, 1/3, 0), ×2, 29 cm⁻¹, 3.0 km/s, 6.0 ps, 2.0%; branch 4 at q = (1/9, 0, 1/9), ×4, 55 cm⁻¹, 5.6 km/s, 1.4 ps, 2.0%; branch 1 at q = (1/9, 0, 0), ×2, 22 cm⁻¹, 3.2 km/s, 7.1 ps, 1.9%; branch 2 at q = (0, 1/3, 1/9), ×4, 38 cm⁻¹, 3.1 km/s, 3.1 ps, 1.8%. The modes nearest Γ also stand for the longer waves that the mesh misses, so their shares, and those of the lowest frequencies, depend on the mesh. The four-phonon rates are sampled at random, so the lifetime and share of a mode that is scattered mostly that way can be far off.", "It would be 46% higher without four-phonon scattering, the same with one isotope of each element, and 2% lower by relaxation times, which treat every collision as resisting the flow. Tunnelling between modes gives 52% of it, or 0.61 W/(m K), which is left out of the shares of the heat above. Our own correction for the longest sound waves, which phono3py's mesh samples poorly, gives 4% of the conductivity. In grains of 100 nm, whose walls scatter every phonon, it is 1.14 W/(m K), or 97% as much. That includes 0.61 W/(m K) of tunnelling, which was calculated again with the walls' scattering added to the modes' widths. Of the heat in those grains, tunnelling aside, half is carried below 132 cm⁻¹ and nine tenths below 581, and the lowest three branches carry 26%. With tunnelling, the conductivity within such a grain is 1.17 W/(m K) along a, 1.04 along b and 1.21 along c. Tunnelling isn't calculated again for the mean values without four-phonon scattering and with one isotope of each element, but is held at 0.61 W/(m K).", "By the fitted force constants, the lowest optical mode at Γ is 12 cm⁻¹, with 67% of its kinetic energy on O (23% on O3 and 22% on O1) and 33% on Sr (28% on Sr2); and the lowest mode of the waves that double the cell, at the zone-boundary point q = (1, 0, 0) ≡ (0, 1, 0), is 30 cm⁻¹, with 65% of its kinetic energy on O (23% on O2 and 23% on O3) and 35% on Sr (28% on Sr1). Under 40 cm⁻¹ the fit can be off by tens of cm⁻¹, and can hide a weak instability. A mode can be low because its atoms are heavy, so these shares needn't show which atom is held most loosely.", "At 600 K its phonons are strongly damped. Heat then also shifts their frequencies, which is left out, and can change the value by a third or more.", "Its harmonic spectrum, by frozen waves, leaves it unsettled whether any mode is imaginary. The lowest came out at 12i cm⁻¹ at Γ."]}, "run_times": {"this_property": ["Drawing of randomly displaced supercells: 3 s on 4 vCPUs (AMD EPYC).", "r²SCAN+U single point, 54 runs (spin-polarised): from 30 s (84 atoms, 4 k-points) to 4.5 min (140 atoms, 12 k-points) on 16 vCPUs (AMD EPYC), summing to 86 min.", "PBEsol+U single point, 2 runs (28 atoms, 24 k-points, spin-polarised): 15 to 23 s each on 4 vCPUs (AMD EPYC).", "PBEsol+U single point (28 atoms, 120 k-points, spin-polarised): 25 s on 16 vCPUs (AMD EPYC).", "PBEsol+U search for the lowest filling of the orbitals (28 atoms, 12 k-points, spin-polarised, light settings): 41 s on 4 vCPUs (AMD EPYC).", "PBEsol+U relaxation (28 atoms, 24 k-points, spin-polarised, 5 steps): 15 s on 16 vCPUs (AMD EPYC).", "PBEsol+U single point with band energies, 3 runs (28 atoms, 120 k-points, spin-polarised): from 22 s (bands at 15 k-points) to 39 s (bands at 63 k-points) on 16 vCPUs (AMD EPYC), summing to 99 s.", "PBEsol+U DFPT permittivity and Born charges with their ground state (28 atoms, 60 k-points, further k-points of its own for the field's response, spin-polarised): 2.1 min on 16 vCPUs (AMD EPYC).", "phono3py and FourPhonon, phonon Boltzmann transport with three-phonon scattering and randomly sampled four-phonon processes, after a fit of force constants to given forces (14 atoms, 486 three-phonon q-points): 4.9 min on 16 vCPUs (Intel Xeon).", "Together these used 26 vCPU-hours."]}}